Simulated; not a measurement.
{"formula": "DyHg", "space_group": "Pm-3m", "property": "plasma frequency and Fermi velocity", "method": {"name": "r²SCAN", "program": "Our DFT code and BoltzTraP2 26.3.1", "known_error": "In our tests on 28 metals, its plasma frequencies missed the measured ones by 13% in the median and were mostly too high, most of all in the magnets Fe and FeSn, at 1.7 and 2.6 times the measured."}, "notes": ["BoltzTraP2 interpolated the bands from 168 irreducible k-points. The sums over the Fermi surface are at 300 K, without spin–orbit coupling. The plasma frequency is Drude's, unscreened. All electrons are taken to have one mean free path λ, which isn't calculated. Correlations that make electrons heavier are left out.", "The remaining notes are on the crystal's structure and ground state.", "Dy is calculated as trivalent, with its 4f electrons held in the core, so their moment and levels are left out. Its PAW file is pslibrary's, regenerated with an added f projector that was set by agreement with VASP.", "The ground state's values with spin–orbit coupling are our DFT code's without it, plus the changes that VASP finds in r²SCAN, since our DFT code can't add it with our PAW files that hold 4f electrons in the core."], "structure": {"cell": {"a": 3.689}, "sites": [["Dy", "1a", 0, 0, 0], ["Hg", "1b", 0.5, 0.5, 0.5]], "relaxed_in": "r²SCAN", "starting_structure": "a measured one from the Crystallography Open Database"}, "values": {"plasma_frequency_eV": 4.77, "rms_fermi_velocity_1e5_m_per_s": 5.59, "resistivity_times_mean_free_path_1e-16_ohm_m2": 12.8}, "ground_state": {"method": "r²SCAN", "program": "our DFT code", "energy_above_hull_meV_per_atom": 0, "magnetic_order_without_4f_moments": "none"}, "run_times": {"this_property": ["Our DFT code, r²SCAN single point with band energies, 3 runs (2 atoms, 864 k-points): from 3 s (bands at 70 k-points) to 6 s (bands at 320 k-points) on 4 vCPUs (AMD EPYC), summing to 13 s.", "BoltzTraP2, band interpolation and Boltzmann transport, 2 runs (2 atoms, 3 bands): 7 s (70 irreducible k-points) and 11 s (168 irreducible k-points) on 4 vCPUs (AMD EPYC).", "Together these used 2.1 vCPU-minutes."]}}